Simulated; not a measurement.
{"formula": "Mg3Au2Ga", "space_group": "P4/mmm", "property": "electric field gradients and quadrupole couplings", "method": {"name": "r²SCAN", "program": "dft", "known_error": "In our tests on 74 crystals, 83 quadrupole couplings of various elements lay typically 10% from the measured ones, and within 25% four times in five, though small ones can be far off."}, "notes": ["Spin–orbit coupling is left out, which can move the gradients at and beside Au. In our tests it moved some heavy elements' by next to nothing, and Bi's in Bi₂Se₃ by over half."], "caution": "Some of these results are doubtful; see the notes after them.", "structure": {"cell": {"a": 3.28, "c": 9.962}, "sites": [["Mg", "1a", 0, 0, 0], ["Mg", "2g", 0, 0, 0.3241], ["Au", "2h", 0.5, 0.5, 0.1654], ["Ga", "1d", 0.5, 0.5, 0.5]], "relaxed_in": "r²SCAN", "starting_structure": "a calculated one from the Alexandria database"}, "values": {"sites": null}, "ground_state": {"method": "r²SCAN", "program": "dft", "energy_above_hull_meV_per_atom": 29, "magnetic_order": "none"}, "notes_on_the_results": {"notes": ["The gradients are for atoms at rest. Vzz is the tensor's principal value of largest size, in 10²¹ V/m², and η its asymmetry. C_Q is the size of eQVzz/h, for ¹⁹⁷Au, which has spin 3/2 and Q = +547 mb (Stone, IAEA, INDC(NDS)-0833, 2021). A site's number counts its element's sites in the structure's order. None is given as a value, since a gradient at Au didn't settle.", "The gradient at Au didn't settle, since its Vzz of about +1.07 changes by 0.41 on a coarser mesh of k-points.", "Vzz at other sites: Mg1 +0.08, Mg2 +0.06, Ga −0.16.", "At another element's site that isn't called unsure, a coarser mesh of k-points may change the gradient by up to a quarter, or by 0.04 × 10²¹ V/m² where it is small."]}, "run_times": {"this_property": ["r²SCAN single point with electric field gradients (6 atoms, 3,888 k-points, 800 eV cutoff): 22 s on 16 vCPUs (AMD EPYC).", "r²SCAN single point with electric field gradients (6 atoms, 1,800 k-points, 800 eV cutoff): 44 s on 4 vCPUs (AMD EPYC).", "Together these used 8.8 vCPU-minutes."]}}